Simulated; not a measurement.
{"formula": "YAuSe2", "space_group": "Pmn2_1", "property": "Pockels effect", "method": {"name": "r²SCAN perturbation theory for χ⁽²⁾, the Raman tensors and the Born charges, and r²SCAN+rVV10 finite displacements for the vibrations at Γ, in a clamped cell at 0 K and at low optical frequency", "program": "The DFT code, with our own scripts for combining those by Veithen, Gonze and Ghosez's formula", "known_error": "In our tests on three crystals whose gaps in r²SCAN are under 1.5 eV, CdSe's r was 0.9 times the measured one, GaAs's 1.4 times, and CuCl's had the wrong sign."}, "notes": ["r is in Voigt's notation, with x, y and z along a, b and c. Symmetry gives the entries that aren't listed, and all change sign in the inverted crystal.", "Each largest value is over all polarisations of the light and directions of the field. The field's sense, which isn't given, is the one that makes r positive, and its parts' signs follow that.", "A field E changes the refractive index n by −n³rE/2.", "The values leave out spin–orbit coupling.", "The remaining notes are on the crystal's structure and ground state.", "The gap in r²SCAN+rVV10 is typically 20 to 30% too narrow, by our tests.", "With spin–orbit coupling a gap in r²SCAN+rVV10 is usually too narrow, so it needn't be nearer the real one than the gap without."], "values": {"largest_r_pm_per_V": 3.03, "largest_n3r_pm_per_V": 83.7, "largest_n3r_over_the_permittivity_along_the_field_pm_per_V": 4.0, "of_the_largest_r": {"light_polarised": "at θ = 57° from z and φ = 90° from x", "field": "at θ = 38° from z and φ = 90° from x", "electrons_part_pm_per_V": 1.53, "ions_part_pm_per_V": 1.5, "clamped_permittivity_along_the_field": 21.4, "vibrations_that_give_most": [{"frequency_cm-1": 186, "part_pm_per_V": 1.05, "kinetic_energy": "65% on Se and 30% on Y"}, {"frequency_cm-1": 125, "part_pm_per_V": 0.85, "kinetic_energy": "60% on Y and 39% on Se"}, {"frequency_cm-1": 167, "part_pm_per_V": 0.67, "kinetic_energy": "55% on Se and 42% on Y"}]}, "of_the_largest_n3r_over_the_permittivity": {"light_polarised": "at θ = 70° from z and φ = 90° from x", "field": "at θ = 21° from z and φ = 90° from x", "refractive_index": 3.044, "r_pm_per_V": 2.94, "electrons_part_pm_per_V": 1.32, "ions_part_pm_per_V": 1.62, "clamped_permittivity_along_the_field": 20.7, "vibrations_that_give_most": [{"frequency_cm-1": 186, "part_pm_per_V": 1.28, "kinetic_energy": "65% on Se and 30% on Y"}, {"frequency_cm-1": 125, "part_pm_per_V": 1.12, "kinetic_energy": "60% on Y and 39% on Se"}]}, "r_pm_per_V": {"r23": -2.81, "r42": -2.03, "r13": -1.61, "r33": -1.4, "r51": -1.13}, "electrons_parts_pm_per_V": {"r23": -1.14, "r42": -1.26, "r13": -0.8, "r33": -0.81, "r51": -0.73}, "ions_parts_pm_per_V": {"r23": -1.67, "r42": -0.77, "r13": -0.8, "r33": -0.59, "r51": -0.4}, "refractive_indices_for_light_polarised": {"along a": 2.782, "along b": 3.062, "along c": 2.911}}, "structure": {"cell": {"a": 4.243, "b": 7.33, "c": 6.412}, "sites": [["Y", "2a", 0, 0.2481, 0], ["Au", "2a", 0, 0.7626, 0.058], ["Se", "2a", 0, 0.5361, 0.3348], ["Se", "2a", 0, 0.9348, 0.7292]], "relaxed_in": "r²SCAN+rVV10", "starting_structure": "a calculated one from the Alexandria database"}, "ground_state": {"method": "r²SCAN+rVV10", "program": "dft", "energy_above_hull_meV_per_atom": 68, "magnetic_order": "none"}, "notes_on_the_results": {"notes": ["The electrons' response keeps r²SCAN's own gap, which is about 1.5 eV on its k-mesh, though a mesh can miss the band edges. The cell is clamped, as above its acoustic resonances, so the part that a piezoelectric strain adds is left out.", "The product n³r is largest for about the same light and field as r."]}, "run_times": {"this_property": ["r²SCAN DFPT Raman tensors and χ⁽²⁾ with their ground state (8 atoms, 96 k-points, 420-point k-mesh for the density and further k-points of its own for the field's response): 6.1 min on 16 vCPUs (AMD EPYC).", "r²SCAN+rVV10 finite-difference Γ-point phonons with their ground state (8 atoms, 90 k-points): 44 s on 16 vCPUs (AMD EPYC).", "r²SCAN DFPT permittivity and Born charges with their ground state (8 atoms, 90 k-points, further k-points of its own for the field's response): 44 s on 16 vCPUs (AMD EPYC).", "Together these used 2.0 vCPU-hours."]}}